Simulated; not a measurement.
{"material": "amorphous Ge₄₃Sb₂₅Se₃₂", "nominal_atomic_percent": {"Ge": 43.0, "Sb": 25.0, "Se": 32.0}, "how_its_cells_were_made": "A learned potential (a NEP) cooled 6 melts of about 100 atoms (starting temperature 1200 K) at 0.7 K/ps, under 0.3 GPa, and another, PET-MAD, annealed them. VASP, in r²SCAN+rVV10 without spin, then relaxed each glass's atoms and volume at 0 K. The melts were cooled under a load, which was chosen to bring six trial glasses near their measured densities. So fast a quench leaves more disorder than a real glass has, and the composition may really crystallise or unmix.", "cell": "Number 5 of 6. One cell's values scatter about the glass's.", "atoms_in_the_cell": {"Ge": 42, "Sb": 24, "Se": 31}, "structure": {"method": "A learned potential's quench, last relaxed in r²SCAN+rVV10 by our DFT code.", "cubic_cell_side_angstrom": 13.87, "positions_angstrom": {"Ge": [[13.46, 12.15, 7.22], [9.86, 3.95, 4.46], [7.14, 11.8, 7.82], [2.61, 10.46, 2.56], [12.24, 13.23, 10.51], [3.07, 1.21, 6.66], [9.02, 2.46, 10.87], [5.5, 8.56, 9.53], [10.5, 11.56, 13.5], [0.87, 11.61, 1.16], [0.5, 13.12, 9.35], [5.62, 9.31, 5.27], [11.19, 5.4, 12.62], [5.29, 10.19, 7.67], [0.12, 3.74, 5.45], [0.6, 10.98, 12.68], [9.88, 11.3, 4.68], [1.38, 1.35, 8.45], [7.54, 9.8, 13.41], [13.69, 3.15, 7.85], [3.01, 12.82, 5.82], [1.01, 7.06, 3.8], [7.51, 7.73, 6.24], [10.43, 13.02, 8.93], [5.77, 6.42, 13.19], [11.34, 3.38, 11.02], [5.31, 1.4, 7.66], [6.81, 1.05, 5.75], [2.52, 1.82, 2.38], [1.46, 4.07, 11.06], [6.75, 3.54, 10.88], [6.16, 8.66, 2.58], [12.28, 4.83, 2.19], [5.73, 8.7, 12.03], [12.19, 11.16, 11.78], [8.49, 2.33, 2.78], [11.44, 9.22, 10.44], [8.83, 1.44, 13.08], [12.19, 1.16, 12.15], [8.71, 0.86, 9.07], [11.05, 7.93, 3.99], [10.5, 10.02, 6.72]], "Sb": [[1.79, 8.57, 12.49], [4.86, 0.51, 2.1], [10.83, 0.21, 0.56], [2.15, 12.8, 11.5], [1.46, 8.95, 9.68], [8.19, 13.51, 2.17], [6.8, 13.65, 13.39], [1.01, 9.63, 4.53], [2.67, 3.14, 4.76], [5.47, 3.9, 8.55], [0.3, 0.4, 1.46], [12.87, 10.17, 2.48], [3.58, 6.32, 3.49], [8.14, 4.47, 7.71], [9.3, 10.61, 8.98], [9.08, 1.99, 6.65], [6.31, 13.66, 9.54], [4.47, 11.99, 3.73], [5.95, 2.59, 3.79], [3.47, 6.91, 9.07], [9.93, 8.94, 0.35], [7.41, 12.38, 5.1], [13.06, 7.16, 9.41], [5.23, 4.03, 0.65]], "Se": [[11.48, 3.57, 8.6], [3.66, 8.37, 1.71], [0.69, 12.85, 5.19], [0.83, 0.98, 12.81], [7.46, 5.65, 11.67], [12.41, 2.94, 3.75], [10.18, 5.88, 2.71], [13.34, 6.5, 11.9], [13.82, 6.57, 1.71], [12.85, 9.81, 7.14], [13.61, 6.12, 5.58], [10.05, 7.65, 6.36], [7.3, 6.93, 1.18], [2.57, 3.78, 0.94], [11.71, 12.27, 3.47], [2.84, 2.09, 10.15], [11.5, 13.45, 6.82], [9.13, 9.42, 3.29], [3.91, 10.2, 12.38], [7.5, 7.51, 8.66], [12.32, 3.62, 0.22], [1.14, 4.93, 8.71], [3.38, 5.73, 11.39], [6.36, 10.83, 1.35], [3.2, 11.46, 7.8], [7.36, 5.41, 5.39], [8.4, 11.79, 12.14], [9.8, 8.05, 11.68], [3.95, 7.57, 5.74], [8.47, 3.4, 0.57], [5.2, 2.49, 12.44]]}}, "density": {"method": "The volume that VASP's r²SCAN+rVV10 gave after the learned potential's quench.", "known_error": "It was about 4% under the measured density in 32 chalcogenide glasses and films.", "g_per_cm3": 5.24}, "thermal_conductivity": {"method": "Calculated by the harmonic theory of Allen and Feldman, in r²SCAN+rVV10 without spin, by our plane-wave PAW DFT code. That relaxed the cell's atoms again at its volume, to 0.003 eV/Å, and found its force constants by perturbation theory, at 300 eV and Γ. They were interpolated to 4×4×4 wavevectors. The long-ranged forces of the Born charges are left out in this cell, and the levels there are smeared by 0.05 eV. A mode's diffusivity sums its couplings to the others by the heat flux, and we gave that sum's delta function a Gaussian's standard deviation of 0.42 meV, which is four spacings of the lower half of the modes. The modes have Bose–Einstein statistics, and the structure is frozen at every temperature. Anharmonicity, the long free paths of sound waves, any electrons' heat and a film's interfaces are left out.", "known_error": "It usually reads low, and it failed its check on changes. For about 35 chalcogenide glasses and films at room temperature, it gave a median of about 0.75 of the measured value, and 0.6 to 1.15 for eight in ten. Most bulk selenides read about 0.7, as did Ge₂Sb₂Te₅, the best-measured film, while one laboratory's films and two Te-rich glasses mostly read high. It followed the changes among bulk Ge–Ga–Se glasses, but among like tellurides it did worse than assuming none. Other temperatures are unchecked, and many such glasses soften or crystallise below 600 K.", "at_300_k_w_per_m_k": 0.195, "along_x_y_and_z_at_300_k_w_per_m_k": [0.2, 0.188, 0.196], "by_temperature_w_per_m_k": {"100 K": 0.176, "150 K": 0.187, "200 K": 0.191, "250 K": 0.194, "300 K": 0.195, "400 K": 0.196, "500 K": 0.197, "600 K": 0.197}, "notes_on_the_results": {"cautions": ["Its response to a field was very uneven, or off by over 10% by the program's estimate, so it was run again without the field."]}}, "run_times": ["r²SCAN+rVV10 relaxation, perturbation theory with a field and Allen–Feldman sums in our DFT code (97 atoms): 892 s on 16 vCPUs (AMD EPYC).", "r²SCAN+rVV10 relaxation, perturbation theory and Allen–Feldman sums in our DFT code (97 atoms): 786 s on 16 vCPUs (AMD EPYC)."]}